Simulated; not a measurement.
{"formula": "Y2Sc2In2O", "space_group": "I4/mmm", "property": "relaxed structure and formation energy", "method": {"name": "r²SCAN", "program": "dft", "known_error": "On alloys and other crystals with few anions or none in our tests, it missed measured formation enthalpies by 0.05 eV per atom and volumes by 1.5% on average. Its competing phases and elements may have used any of our builds. Put on one zero, their energies agreed within 0.13 meV per atom in nine of ten, but about one magnetic run in fifty ended in another state."}, "notes": ["A learned potential took the relaxation's first steps, and DFT finished it. No distortion of lower symmetry was looked for, except any that an order of spins or orbitals brings, so the crystal may be unstable against one.", "The hull is built from a list of measured and predicted phases of these elements, in the same method. Most of those were relaxed by a learned potential and then loosely by DFT, which in a few left the potential's cell as it was.", "In our tests the cohesive energies of 22 transition metals missed by 0.4 eV per atom on average, and a compound carries its elements' errors in proportion.", "The states at the Fermi level are averaged over about 0.1 eV.", "Our list of phases has no other structure of this formula, so none was compared."], "caution": "Some of these results are doubtful; see the notes after them.", "structure": {"cell": {"a": 4.43, "c": 15.985}, "sites": [["Y", "4e", 0, 0, 0.1639], ["Sc", "4c", 0, 0.5, 0], ["In", "4e", 0, 0, 0.3667], ["O", "2a", 0, 0, 0]], "relaxed_in": "r²SCAN", "before_relaxation": {"source": "a guess, made by putting other elements into another crystal's structure, and relaxing or resizing it with learned potentials", "space_group": "I4/mmm", "cell": {"a": 4.432, "c": 16.083}, "sites": [["Y", "4e", 0, 0, 0.1697], ["Sc", "4c", 0, 0.5, 0], ["In", "4e", 0, 0, 0.3691], ["O", "2a", 0, 0, 0]]}}, "values": {"formation_energy_eV_per_atom": -1.371, "energy_above_hull_meV_per_atom": 0, "cohesive_energy_eV_per_atom": 4.79, "band_gap_eV": 0.0, "states_at_fermi_level_per_eV_per_atom": 0.17, "unenhanced_sommerfeld_coefficient_mJ_per_K2_per_mol_of_atoms": 0.41, "density_g_per_cm3": 5.44, "volume_Å3_per_atom": 22.4, "magnetic_order": "none", "dimensions_of_bonding": 3, "is_polar": false, "nearest_neighbours_Å": {"Sc–O": 2.21, "Y–O": 2.62, "Sc–In": 3.07}, "neighbours": {"Y": "1 O at 2.62 Å, 5 In (4 at 3.17 and 1 at 3.24 Å) and 4 Sc at 3.43 Å", "Sc": "2 O at 2.21 Å (180° apart), 4 In at 3.07 Å, 4 Sc at 3.13 Å and 4 Y at 3.43 Å", "In": "4 Sc at 3.07 Å and 5 Y (4 at 3.17 and 1 at 3.24 Å)", "O": "4 Sc at 2.21 Å and 2 Y at 2.62 Å [OSc₄Y₂ octahedron]"}, "lowest_mixture_of_other_formulas": [{"formula": "Y3In2", "space_group": "I4/mcm", "share_of_atoms": 0.443, "formation_energy_eV_per_atom": -0.592, "structure_is_by_analogy": true}, {"formula": "Sc3InO", "space_group": "Pm-3m", "share_of_atoms": 0.345, "formation_energy_eV_per_atom": -1.612, "structure_is_from": "OQMD"}, {"formula": "Sc2O3", "space_group": "Ia-3", "share_of_atoms": 0.123, "formation_energy_eV_per_atom": -3.857, "structure_is_from": "the Materials Project"}, {"formula": "Y2Sc3In4", "space_group": "Pnma", "share_of_atoms": 0.089, "formation_energy_eV_per_atom": -0.575, "structure_is_by_analogy": true}], "energy_above_that_mixture_meV_per_atom": -27}, "notes_on_the_results": {"notes": ["The formation energy is relative to hcp Y (ferromagnetic in r²SCAN, unlike the real metal; the moments lower that metal by about 40 meV per Y atom), hcp Sc (ferromagnetic in r²SCAN, unlike the real metal; the moments lower that metal by about 40 meV per Sc atom), tetragonal In and O₂ molecules.", "The relaxed crystal is itself among the listed phases, one built by analogy with a form of Y₂Sc₂Tl₂O.", "No lower state came from starting with parallel spins.", "It has no gap, as the valence and conduction bands overlap, by at least 0.24 eV.", "Its bands, in r²SCAN, touch or overlap only slightly, and that functional can close a real gap."]}, "run_times": {"relaxation_and_ground_state": ["The learned potential PET-MAD, first guess at the structure, which DFT may not use (7 atoms): 20 s on 4 vCPUs (AMD EPYC).", "r²SCAN single point, 5 runs (7 atoms): from 7 s (243 k-points, light settings) to 13 s (576 k-points) on 4 vCPUs (AMD EPYC), summing to 51 s.", "r²SCAN relaxation (7 atoms, 243 k-points, 6 steps): 16 s on 4 vCPUs (AMD EPYC).", "r²SCAN single point with band energies, 2 runs (7 atoms, 400 k-points): 8 s (bands at 172 k-points) and 10 s (bands at 546 k-points) on 16 vCPUs (AMD EPYC).", "r²SCAN single point with band energies, 2 runs (7 atoms, 400 k-points): 10 s (bands at 21 k-points) and 11 s (bands at 23 k-points) on 4 vCPUs (AMD EPYC).", "Together these used 12 vCPU-minutes."]}}